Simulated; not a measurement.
{"formula": "La2AsSe", "space_group": "R-3m", "property": "electric field gradients and quadrupole couplings", "method": {"name": "r²SCAN+rVV10", "program": "dft", "known_error": "In our tests on 74 crystals, 83 quadrupole couplings of various elements lay typically 10% from the measured ones, and within 25% four times in five, though small ones can be far off."}, "notes": ["The gradients are for atoms at rest. Vzz is the tensor's principal value of largest size. A coupling is the size of eQVzz/h, for the isotope's tabulated quadrupole moment Q (Stone, IAEA, INDC(NDS)-0833, 2021)."], "caution": "Some of these results are doubtful; see the notes after them.", "structure": {"cell": {"a": 4.333, "c": 21.245}, "sites": [["La", "6c", 0, 0, 0.2528], ["As", "3a", 0, 0, 0], ["Se", "3b", 0, 0, 0.5]], "relaxed_in": "r²SCAN+rVV10", "starting_structure": "a calculated one from the Alexandria database"}, "values": {"sites": {"La": {"Vzz_1e21_V_per_m2": 0.42, "asymmetry": 0.0, "isotope": "139La", "quadrupole_coupling_size_MHz": 2.09, "highest_NQR_line_MHz": 0.447}, "As": {"Vzz_1e21_V_per_m2": 1.09, "asymmetry": 0.0, "Vzz_axis": "along c", "isotope": "75As", "quadrupole_coupling_size_MHz": 8.23, "highest_NQR_line_MHz": 4.11}, "Se": {"Vzz_1e21_V_per_m2": -1.17, "asymmetry": 0.0}}}, "ground_state": {"method": "r²SCAN+rVV10", "program": "dft", "energy_above_hull_meV_per_atom": 0, "magnetic_order": "none"}, "notes_on_the_results": {"notes": ["By Löwdin's projections, As's p orbital along the axis of Vzz holds 1.32 electrons, and the two across it 1.31 each on average. These counts move charge from anions to cations, so they compare only between sites with like neighbours, and to about 0.03 electron. In our tests an imbalance of under 0.2 electron followed the gradient poorly.", "At La and Se, a coarser mesh of k-points may change the gradient by up to a quarter, or by 0.04 × 10²¹ V/m² where it is small."]}, "run_times": {"this_property": ["r²SCAN+rVV10 single point with electric field gradients, 2 runs (4 atoms): 12 s (4,000 k-points) and 18 s (8,788 k-points) on 16 vCPUs (AMD EPYC).", "r²SCAN+rVV10 single point (4 atoms, 2,048 k-points): 25 s on 4 vCPUs (AMD EPYC).", "Together these used 9.7 vCPU-minutes."]}}